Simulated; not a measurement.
{"formula": "MoO3", "space_group": "R3c", "property": "Pockels effect", "method": {"name": "r²SCAN perturbation theory for χ⁽²⁾, the Raman tensors, the Born charges and the vibrations at Γ, in a clamped cell at 0 K and at low optical frequency", "program": "The DFT code, with our own scripts for combining those by Veithen, Gonze and Ghosez's formula", "known_error": "In our tests on ten bulk crystals with gaps over 1.5 eV in r²SCAN, a main entry was typically 16% from the measured one and 0.6 to 1.3 times it, but three or four times off against films of AlN and GaN, and other entries were rougher."}, "notes": ["r is in Voigt's notation, with x along a and z along c. Symmetry gives the entries that aren't listed, and all change sign in the inverted crystal.", "Each largest value is over all polarisations of the light and directions of the field. The field's sense, which isn't given, is the one that makes r positive, and its parts' signs follow that.", "A field E changes the refractive index n by −n³rE/2.", "The remaining notes are on the crystal's structure and ground state.", "The gap in r²SCAN is typically 20 to 30% too narrow, by our tests."], "caution": "The crystal's structure or ground state is in some doubt; see the notes after the results.", "structure": {"cell": {"a": 5.266, "c": 13.459}, "sites": [["Mo", "6a", 0, 0, 0], ["O", "18b", 0.0002, 0.4286, 0.2747]], "relaxed_in": "r²SCAN", "starting_structure": "a calculated one from the Alexandria database"}, "values": {"largest_r_pm_per_V": 36.1, "largest_n3r_pm_per_V": 422, "largest_n3r_over_the_permittivity_along_the_field_pm_per_V": 24.2, "of_the_largest_r": {"light_polarised": "at θ = 50° from z and φ = −30° from x", "field": "at θ = 64° from z and φ = −30° from x", "electrons_part_pm_per_V": 6.7, "ions_part_pm_per_V": 29.4, "clamped_permittivity_along_the_field": 22.0, "vibrations_that_give_most": [{"frequency_cm-1": 72, "part_pm_per_V": 10.9, "kinetic_energy": "87% on O and 13% on Mo"}, {"frequency_cm-1": 690, "part_pm_per_V": 7.19, "kinetic_energy": "92% on O"}, {"frequency_cm-1": 338, "part_pm_per_V": 4.78, "kinetic_energy": "79% on O and 21% on Mo"}]}, "of_the_largest_n3r_over_the_permittivity": {"light_polarised": "at θ = 53° from z and φ = −30° from x", "field": "at θ = 26° from z and φ = −30° from x", "refractive_index": 2.267, "r_pm_per_V": 28.0, "electrons_part_pm_per_V": 6.27, "ions_part_pm_per_V": 21.7, "clamped_permittivity_along_the_field": 13.5, "vibrations_that_give_most": [{"frequency_cm-1": 72, "part_pm_per_V": 5.35, "kinetic_energy": "87% on O and 13% on Mo"}, {"frequency_cm-1": 335, "part_pm_per_V": 4.62, "kinetic_energy": "72% on O and 28% on Mo"}]}, "r_pm_per_V": {"r51": -25.1, "r33": -21.5, "r22": -13.4, "r13": -11.5}, "electrons_parts_pm_per_V": {"r51": -4.17, "r33": -6.2, "r22": -1.93, "r13": -3.39}, "ions_parts_pm_per_V": {"r51": -20.9, "r33": -15.3, "r22": -11.5, "r13": -8.09}, "refractive_indices_for_light_polarised": {"across c": 2.362, "along c": 2.127}}, "measured": ["Measured on MoO3 (Pnma): refractive index 2.3."], "ground_state": {"method": "r²SCAN", "program": "dft", "energy_above_hull_meV_per_atom": 14, "magnetic_order": "none"}, "notes_on_the_results": {"notes": ["The electrons' response keeps r²SCAN's own gap, which is about 2.8 eV on its k-mesh, though a mesh can miss the band edges. The cell is clamped, as above its acoustic resonances, so the part that a piezoelectric strain adds is left out.", "The product n³r is largest for about the same light and field as r.", "The remaining notes are on the crystal's structure and ground state.", "The crystal's relaxation began in space group Cc with 8 atoms in the primitive cell, and ended within 0.03 Å of the higher symmetry of space group R3c.", "The crystal lies 14 meV per atom above another structure of this formula, one from the Materials Project in space group P2_1/c."]}, "run_times": {"this_property": ["r²SCAN DFPT Raman tensors and χ⁽²⁾ with their ground state (8 atoms, 5×5×5 k-mesh, further k-points of its own for the field's response): 44 s on 16 vCPUs (AMD EPYC).", "r²SCAN DFPT Γ-point phonons, permittivity and Born charges with their ground state (8 atoms, 5×5×5 k-mesh, further k-points of its own for the field's response): 17 s on 16 vCPUs (AMD EPYC).", "r²SCAN DFPT Γ-point phonons with their ground state (8 atoms, 8×8×8 k-mesh): 28 s on 16 vCPUs (AMD EPYC).", "Together these used 24 vCPU-minutes."]}}